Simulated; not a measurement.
{"formula": "C14H28CoN2O16P4", "space_group": "P-1", "property": "refractive index and optical absorption", "method": {"name": "r²SCAN+rVV10 by independent particles, moved to HSE06's gap, without excitons, local fields, phonons or spin–orbit coupling", "program": "dft", "known_error": "We have no test on magnets, and in our tests on 54 other crystals with direct gaps over 1.2 eV, it missed the refractive index measured below the gap by 3% on average."}, "notes": ["The onsets share the error of HSE06's gap. In our tests on 44 magnetic insulators of 3d metals, HSE06 missed the measured gap, mostly an edge of absorption, by 0.7 eV on average, and was usually too wide.", "Coordinates of k are in the reciprocal axes of the conventional cell.", "The remaining notes are on the crystal's structure and ground state.", "Without a U, the gap in r²SCAN+rVV10 of a compound with moments on an open d shell can be several times too narrow.", "r²SCAN+rVV10 can choose the wrong magnetic order, or give one to a crystal that really has none."], "caution": "Some of these results are doubtful; see the notes after them.", "values": {"refractive_index_at_long_wavelengths": 1.56, "electronic_permittivity": 2.43, "refractive_index_at_589_nm": 1.57, "refractive_index_at_589_nm_by_polarisation": {"nearly perpendicular to the ac plane": 1.49, "at 18° from c": 1.59, "at 11° from a": 1.62}, "birefringence_at_long_wavelengths": 0.124, "birefringence_at_589_nm": 0.132, "abbe_number": 69, "onset_of_direct_absorption_at_1_per_μm_eV": 7.37, "onset_above_band_gap_eV": 2.38, "onset_of_direct_absorption_at_10_per_μm_eV": 7.57, "direct_absorption_at_589_nm_per_μm": 0, "efficiency_of_an_ideal_solar_cell_0.5_μm_thick_by_direct_absorption_percent": 0.0}, "structure": {"cell": {"a": 7.397, "b": 7.347, "c": 11.54, "alpha": 96.83, "beta": 94.59, "gamma": 104.99}, "sites": [["N", "2i", 0.1916, 0.204, 0.7342], ["H", "2i", 0.0656, 0.7231, 0.6275], ["H", "2i", 0.0817, 0.5301, 0.1411], ["H", "2i", 0.1409, 0.6505, 0.3478], ["H", "2i", 0.0867, 0.0882, 0.7471], ["H", "2i", 0.1814, 0.8999, 0.3611], ["H", "2i", 0.1677, 0.3227, 0.7837], ["H", "2i", 0.2561, 0.796, 0.4796], ["H", "2i", 0.2374, 0.308, 0.289], ["H", "2i", 0.2463, 0.3557, 0.0453], ["H", "2i", 0.3172, 0.184, 0.7701], ["H", "2i", 0.3664, 0.2132, 0.0178], ["H", "2i", 0.444, 0.9039, 0.7793], ["H", "2i", 0.4938, 0.243, 0.6235], ["H", "2i", 0.5202, 0.2966, 0.4153], ["Co", "1a", 0, 0, 0], ["C", "2i", 0.0402, 0.2407, 0.5431], ["C", "2i", 0.0581, 0.2689, 0.4267], ["C", "2i", 0.1441, 0.7778, 0.4085], ["C", "2i", 0.201, 0.2307, 0.611], ["C", "2i", 0.2286, 0.2874, 0.3801], ["C", "2i", 0.3726, 0.2501, 0.5667], ["C", "2i", 0.3866, 0.2791, 0.4506], ["P", "2i", 0.2239, 0.7318, 0.861], ["P", "2i", 0.2948, 0.7868, 0.1154], ["O", "2i", 0.1055, 0.8694, 0.8626], ["O", "2i", 0.1181, 0.5242, 0.8428], ["O", "2i", 0.1375, 0.8801, 0.1195], ["O", "2i", 0.2238, 0.5712, 0.1311], ["O", "2i", 0.2429, 0.2328, 0.0011], ["O", "2i", 0.3614, 0.7791, 0.9845], ["O", "2i", 0.3711, 0.764, 0.7709], ["O", "2i", 0.4726, 0.8795, 0.1959]], "relaxed_in": "r²SCAN+rVV10", "starting_structure": "a measured one from the Crystallography Open Database"}, "ground_state": {"method": "r²SCAN+rVV10", "program": "dft", "energy_above_hull_meV_per_atom": 74, "magnetic_order": "ferromagnetic", "kind_of_order_is_decided_in_this_method": false}, "notes_on_the_results": {"notes": ["Every transition is moved up by 3.06 eV, which makes the least direct gap 5.04 eV, as in HSE06. The band gap in HSE06 is 4.99 eV, and without phonons nothing is absorbed between the two.", "The transition across r²SCAN+rVV10's least direct gap, at the zone-boundary point k = (0, 0.5, −0.5), is forbidden or nearly so: its Kane energy 2|p|²/m is under 0.01 eV. The first transition at that point whose mean Kane energy is 1 eV or more lies 3.00 eV higher.", "Direct absorption that is under 1 per μm, but can still matter in a thick piece, begins at the least direct gap of 5.04 eV.", "Some polarisation reaches 1 per μm at 7.35 eV, and at 7.59 eV all of them do, a spread of 0.24 eV. The first polarisation lies at 6° from a and the last at 44° from b, 88° apart.", "Up to 12 eV, the mean ε₂, smoothed by 0.1 eV, has a peak of 3.3 at 8.4 eV.", "The shift exceeds the gap that it corrects, so the strength of the absorption near the edge is uncertain. Where that absorption is strong, the index is uncertain too, even at long wavelengths. In a magnet one shift for all transitions is crude, and those within an ion's own shell, which colour many such crystals, are missing.", "The remaining notes are on the crystal's structure and ground state.", "The magnetic order is undecided, since the lowest states are too close to rank with confidence. The spins lie 7.3 Å or more apart and hardly couple, so they would be paramagnetic at all but the lowest temperatures."]}, "run_times": {"this_property": ["HSE06 single point with band energies (65 atoms, 18 k-points, bands at 6 k-points, spin-polarised): 2.6 min on 32 vCPUs (Intel Xeon).", "r²SCAN+rVV10 single point with independent-particle optics (65 atoms, 80 k-points, 270 bands, k·p interpolation between the k-points, spin-polarised): 7.5 min on 16 vCPUs (Intel Xeon).", "r²SCAN+rVV10 single point with independent-particle optics (65 atoms, 80 k-points, 1 k-point for the optics, 88 empty bands, spin-polarised): 5.9 min on 16 vCPUs (Intel Xeon).", "Together these used 5.0 vCPU-hours."]}}